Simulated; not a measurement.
{"formula": "SnSb4Se7", "space_group": "P-3m1", "property": "refractive index and optical absorption", "method": {"name": "r²SCAN with spin–orbit coupling, by independent particles, with the shift that would give HSE06's gap without the coupling, and without excitons, local fields or phonons", "program": "dft"}, "notes": ["Optical spectrum by independent particles, in the DFT code with r²SCAN and spin–orbit coupling, on the structure that r²SCAN+rVV10 relaxed, without excitons, local fields or phonons. Each transition is smeared by 0.1 eV, which limits how well an onset is placed.", "The remaining notes are on the crystal's structure and ground state.", "The ground state's two gaps alone don't show whether spin–orbit coupling has inverted the bands."], "caution": "Some of these results are doubtful; see the notes after them.", "values": {"refractive_index_at_589_nm": null, "onset_of_direct_absorption_at_1_per_μm_eV": null}, "structure": {"cell": {"a": 4.059, "c": 22.803}, "sites": [["Sn", "1a", 0, 0, 0], ["Sb", "2d", "1/3", "2/3", 0.1619], ["Sb", "2d", "1/3", "2/3", 0.4182], ["Se", "1b", 0, 0, 0.5], ["Se", "2c", 0, 0, 0.2283], ["Se", "2d", "1/3", "2/3", 0.649], ["Se", "2d", "1/3", "2/3", 0.9211]], "relaxed_in": "r²SCAN+rVV10", "starting_structure": "a calculated one from the Alexandria database"}, "ground_state": {"method": "r²SCAN+rVV10", "program": "dft", "energy_above_hull_meV_per_atom": 22, "magnetic_order": "none"}, "notes_on_the_results": {"notes": ["Since the unshifted direct gap with the coupling is so narrow, none of the figures in these notes is given as a value.", "Every transition is moved up by 0.12 eV, which without the coupling would make the least direct gap 0.31 eV, as in HSE06. The coupling narrows r²SCAN's least direct gap by 0.09 eV, to 0.10 eV, which the shift makes 0.22 eV. It narrows r²SCAN's band gap by 0.09 eV, and the same change turns the 0.31 eV in HSE06 into 0.22 eV.", "Averaged over polarisations, absorption reaches 1 per μm (10⁴ cm⁻¹) at 0.49 eV, which is 0.27 eV above the band gap of 0.22 eV, and 10 per μm at 1.08 eV. At 589 nm (2.10 eV) it is 73 per μm.", "Some polarisation reaches 1 per μm at 0.48 eV, and at 0.60 eV all of them do, a spread of 0.12 eV. By axis, it is first reached at 0.48 eV across c and 0.60 eV along c.", "Up to 7 eV, the mean ε₂ has a peak of 37 at 2.6 eV.", "With the ions held, the mean permittivity is 27.49 in the static limit, for a long-wave index of 5.24 and a birefringence of 0.363. At 589 nm the mean refractive index is 5.21 (4.93 across c and 6.05 along c), with a birefringence of 1.119. That photon's energy lies above the direct gap, so the index there is the real part of a complex one, and can change fast with the wavelength. The mean index doesn't rise from 656 nm to 486, where it is 5.98 and 4.79, so it has no Abbe number.", "Sunlight (AM1.5G) offers 69.0 mA/cm² above the band gap of 0.22 eV, of which a film 500 nm thick on a mirror, with no reflection at its front, absorbs 65.5. With only the radiative loss of a perfect absorber with that gap, the film's efficiency would be 1.9%.", "Without the coupling, by the same functional and shift, absorption would reach 1 per μm at 0.62 eV, which is 0.31 eV above its band gap of 0.31 eV; at 589 nm the absorption would be 78 per μm and the index 5.52; the film's efficiency would be 5.0%.", "Local fields would lower the index and the absorption most for light polarised perpendicular to its layers. The shift exceeds the unshifted direct gap with the coupling, so the strength of the absorption near the edge is uncertain. With the coupling the unshifted direct gap is under 0.15 eV. In this sum one k-point at so narrow a gap stands for its whole cell of the mesh, or is missed, so the absorption near the edge and the permittivity can be out several times over.", "The remaining notes are on the crystal's structure and ground state.", "Another structure of this formula, one built by analogy with a form of SnSb₄S₇, in space group P2_1/m, lies 14 meV per atom below the crystal.", "In r²SCAN+rVV10, a gap as narrow as this crystal's is often half the real one, or less."], "on_the_method": {"known_error": "Our tests don't cover a spectrum that fails its checks."}}, "run_times": {"this_property": ["r²SCAN single point, 2 runs (12 atoms): 8 s (36 k-points) and 15 s (144 k-points) on 4 vCPUs (AMD EPYC).", "r²SCAN single point with band energies (12 atoms, 144 k-points, bands at 72 k-points): 11 s on 16 vCPUs (AMD EPYC).", "r²SCAN single point with band energies, 2 runs (12 atoms, 144 k-points): 12 s (bands at 3 k-points) and 21 s (bands at 20 k-points) on 4 vCPUs (AMD EPYC).", "HSE06 single point with band energies, 3 runs (12 atoms, 98 k-points): from 70 s (bands at 4 k-points) to 1.7 min (bands at 5 k-points) on 16 vCPUs (AMD EPYC), summing to 4.2 min.", "r²SCAN+SOC single point with band energies (12 atoms, 98 k-points, with a search for the band edges over many further k-points): 19 s on 16 vCPUs (AMD EPYC).", "r²SCAN+SOC ground state and band symmetries (12 atoms, 72 k-points): 94 s on 16 vCPUs (AMD EPYC).", "r²SCAN+SOC single point with independent-particle optics (12 atoms, 144 k-points, 3,888-point k-mesh for the optics, 118 empty bands): 44 min on 32 vCPUs (AMD EPYC).", "r²SCAN single point with independent-particle optics (12 atoms, 144 k-points, 3,888-point k-mesh for the optics, 59 empty bands): 4.3 min on 16 vCPUs (AMD EPYC).", "r²SCAN single point with independent-particle optics (12 atoms, 144 k-points, 59 empty bands): 8.3 min on 4 vCPUs (AMD EPYC).", "Together these used 27 vCPU-hours."]}}